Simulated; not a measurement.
{"formula": "CsHoZnTe3", "space_group": "Cmcm", "property": "infrared spectrum", "method": {"name": "r²SCAN+rVV10, from the harmonic vibrations at Γ and the Born charges, with the response to a field in r²SCAN", "program": "our DFT code", "known_error": "In our tests of r²SCAN on 200 measured infrared and Raman lines of 41 crystals, half of the frequencies were within 1.6% and nine in ten within 7%, soft ones worst, but no intensity was compared with a measurement; none of those tests used our PAW files with 4f in the core."}, "notes": ["By symmetry, the optical modes are 5Ag + 4B1g + B2g + 5B3g, seen in Raman spectra alone; 6B1u + 6B2u + 4B3u, seen in infrared spectra alone; and 2Au, seen in neither.", "Only a few kinds of bond are examined in naming a mode's motion, so it may also stretch others.", "The lines are at their harmonic, transverse frequencies. Stability away from Γ wasn't calculated. Intensities are areas, averaged over directions and for a mole of the formula as it's written. A relative one has the largest as 100, and is null where symmetry forbids the line. Brackets give the direction of the field that is absorbed. Only the main shares of the kinetic energy are given.", "The values leave out spin–orbit coupling.", "The remaining notes are on the crystal's structure and ground state.", "Ho is calculated as trivalent, with its 4f electrons held in the core, so their moment and levels are left out. Its PAW file is pslibrary's, regenerated with an added f projector that was set by agreement with VASP.", "The gap in r²SCAN+rVV10 is typically 20 to 30% too narrow, by our tests.", "With spin–orbit coupling a gap in r²SCAN+rVV10 is usually too narrow, so it needn't be nearer the real one than the gap without.", "The ground state's values with spin–orbit coupling are our DFT code's without it, plus the changes that VASP finds in r²SCAN, since our DFT code can't add it with our PAW files that hold 4f electrons in the core."], "caution": "The crystal's structure or ground state is in some doubt; see the notes after the results.", "values": {"infrared_active_lines": 16, "strongest_line_cm-1": 105, "its_intensity_km_per_mol": 234, "total_intensity_km_per_mol": 781, "highest_polar_longitudinal_frequency_cm-1": 198, "lines": [{"frequency_cm-1": 29, "symmetry": "B1u (∥ c)", "relative_intensity": 0, "raman_active": false, "kinetic_energy": "Te 39%, Ho 30%, Cs 30%"}, {"frequency_cm-1": 39, "symmetry": "Au", "relative_intensity": null, "raman_active": false, "kinetic_energy": "Te 52%, Ho 48%"}, {"frequency_cm-1": 42, "symmetry": "B1g", "relative_intensity": null, "raman_active": true, "kinetic_energy": "Cs 60%, Te 27%"}, {"frequency_cm-1": 45, "symmetry": "Ag", "relative_intensity": null, "raman_active": true, "kinetic_energy": "Te 47%, Cs 33%, Zn 21%"}, {"frequency_cm-1": 48, "symmetry": "B3g", "relative_intensity": null, "raman_active": true, "kinetic_energy": "Cs 96%"}, {"frequency_cm-1": 54, "symmetry": "B3u (∥ a)", "relative_intensity": 0, "raman_active": false, "kinetic_energy": "Cs 50%, Ho 27%, Te 20%"}, {"frequency_cm-1": 59, "symmetry": "B1u (∥ c)", "relative_intensity": 0, "raman_active": false, "kinetic_energy": "Cs 45%, Te 28%, Ho 27%"}, {"frequency_cm-1": 60, "symmetry": "B3u (∥ a)", "relative_intensity": 1, "raman_active": false, "kinetic_energy": "Te 38%, Cs 31%, Zn 28%"}, {"frequency_cm-1": 61, "symmetry": "B1g", "relative_intensity": null, "raman_active": true, "kinetic_energy": "Cs 36%, Te 35%, Zn 29%"}, {"frequency_cm-1": 63, "symmetry": "B3g", "relative_intensity": null, "raman_active": true, "kinetic_energy": "Te 73%, Zn 26%"}, {"frequency_cm-1": 64, "symmetry": "B2u (∥ b)", "relative_intensity": 0, "raman_active": false, "kinetic_energy": "Te 59%, Ho 22%, Zn 18%"}, {"frequency_cm-1": 66, "symmetry": "Ag", "relative_intensity": null, "raman_active": true, "kinetic_energy": "Cs 63%, Te 28%"}, {"frequency_cm-1": 67, "symmetry": "B1u (∥ c)", "relative_intensity": 21, "raman_active": false, "kinetic_energy": "Te 47%, Ho 31%"}, {"frequency_cm-1": 70, "symmetry": "B2u (∥ b)", "relative_intensity": 15, "raman_active": false, "kinetic_energy": "Cs 80%"}, {"frequency_cm-1": 93, "symmetry": "B2g", "relative_intensity": null, "raman_active": true, "kinetic_energy": "Te 100%"}, {"frequency_cm-1": 96, "symmetry": "B1g", "relative_intensity": null, "raman_active": true, "kinetic_energy": "Te 96%"}, {"frequency_cm-1": 99, "symmetry": "B2u (∥ b)", "relative_intensity": 0, "raman_active": false, "kinetic_energy": "Ho 74%, Zn 15%"}, {"frequency_cm-1": 105, "symmetry": "Au", "relative_intensity": null, "raman_active": false, "kinetic_energy": "Ho 52%, Te 48%"}, {"frequency_cm-1": 105, "symmetry": "B3u (∥ a)", "relative_intensity": 100, "raman_active": false, "kinetic_energy": "Te 50%, Ho 48%"}, {"frequency_cm-1": 109, "symmetry": "B3g", "relative_intensity": null, "raman_active": true, "kinetic_energy": "Te 95%"}, {"frequency_cm-1": 117, "symmetry": "Ag", "relative_intensity": null, "raman_active": true, "kinetic_energy": "Te 96%"}, {"frequency_cm-1": 123, "symmetry": "B2u (∥ b)", "relative_intensity": 1, "raman_active": false, "kinetic_energy": "Te 92%"}, {"frequency_cm-1": 125, "symmetry": "B1u (∥ c)", "relative_intensity": 77, "raman_active": false, "kinetic_energy": "Ho 45%, Te 43%"}, {"frequency_cm-1": 126, "symmetry": "B1g", "relative_intensity": null, "raman_active": true, "kinetic_energy": "Zn 58%, Te 42%", "motion": "stretches Zn–Te"}, {"frequency_cm-1": 127, "symmetry": "Ag", "relative_intensity": null, "raman_active": true, "kinetic_energy": "Te 97%"}, {"frequency_cm-1": 128, "symmetry": "B3u (∥ a)", "relative_intensity": 40, "raman_active": false, "kinetic_energy": "Zn 59%, Te 41%", "motion": "stretches Zn–Te"}, {"frequency_cm-1": 137, "symmetry": "B3g", "relative_intensity": null, "raman_active": true, "kinetic_energy": "Te 99%"}, {"frequency_cm-1": 137, "symmetry": "B1u (∥ c)", "relative_intensity": 30, "raman_active": false, "kinetic_energy": "Te 64%, Ho 36%"}, {"frequency_cm-1": 142, "symmetry": "B2u (∥ b)", "relative_intensity": 11, "raman_active": false, "kinetic_energy": "Ho 57%, Te 41%"}, {"frequency_cm-1": 163, "symmetry": "Ag", "relative_intensity": null, "raman_active": true, "kinetic_energy": "Zn 67%, Te 33%", "motion": "stretches Zn–Te"}, {"frequency_cm-1": 184, "symmetry": "B2u (∥ b)", "relative_intensity": 16, "raman_active": false, "kinetic_energy": "Zn 54%, Te 32%", "motion": "stretches Zn–Te"}, {"frequency_cm-1": 189, "symmetry": "B3g", "relative_intensity": null, "raman_active": true, "kinetic_energy": "Zn 72%, Te 28%", "motion": "stretches Zn–Te"}, {"frequency_cm-1": 190, "symmetry": "B1u (∥ c)", "relative_intensity": 21, "raman_active": false, "kinetic_energy": "Zn 64%, Te 28%", "motion": "stretches Zn–Te"}]}, "structure": {"cell": {"a": 4.364, "b": 16.744, "c": 11.568}, "sites": [["Cs", "4c", 0, 0.2554, 0.25], ["Ho", "4a", 0, 0, 0], ["Zn", "4c", 0, 0.5402, 0.25], ["Te", "4c", 0, 0.9419, 0.25], ["Te", "8f", 0, 0.3775, 0.5562]], "relaxed_in": "r²SCAN+rVV10", "starting_structure": "a measured one from the Crystallography Open Database"}, "ground_state": {"method": "r²SCAN+rVV10", "program": "our DFT code", "energy_above_hull_meV_per_atom": 0, "magnetic_order_without_4f_moments": "none"}, "notes_on_the_results": {"notes": ["The Born charges, as means over directions and each element's atoms, are 1.43 for Cs, 3.56 for Ho, 1.54 for Zn and −2.18 for Te. A line's dipole needn't follow from the mean Born charges, since their principal values run from 1.09 to 1.93 for Cs, from 1.56 to 4.66 for Ho, from 0.75 to 1.97 for Zn and from −3.26 to −1.13 for Te.", "The remaining notes are on the crystal's structure and ground state.", "The ground state's band edges weren't searched for again with spin–orbit coupling, so its gap with that may be too wide."]}, "run_times": {"this_property": ["Our DFT code, r²SCAN+rVV10 finite-difference Γ-point phonons with their ground state (12 atoms, 48 k-points): 6.0 min on 16 vCPUs (AMD EPYC).", "Our DFT code, r²SCAN DFPT permittivity and Born charges with their ground state (12 atoms, 48 k-points, 768-point k-mesh for the field's response in a reduced basis): 4.5 min on 16 vCPUs (AMD EPYC).", "Together these used 2.8 vCPU-hours."]}}